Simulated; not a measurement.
{"formula": "TiMo2Sn", "space_group": "Ama2", "property": "relaxed structure and formation energy", "method": {"name": "r²SCAN", "program": "dft", "known_error": "On alloys and other crystals with few anions or none in our tests, it missed measured formation enthalpies by 0.05 eV per atom and volumes by 1.5% on average. Its competing phases and elements may have used any of our builds. Put on one zero, their energies agreed within 0.13 meV per atom in nine of ten, but about one magnetic run in fifty ended in another state."}, "notes": ["A learned potential took the relaxation's first steps, and DFT finished it. No distortion of lower symmetry was looked for, except any that an order of spins or orbitals brings, so the crystal may be unstable against one.", "The values with spin–orbit coupling rest on a further run, with no atom moved. All the others leave it out.", "The hull is built from a list of measured and predicted phases of these elements, in the same method. Most of those were relaxed by a learned potential and then loosely by DFT, which in a few left the potential's cell as it was.", "In our tests the cohesive energies of 22 transition metals missed by 0.4 eV per atom on average, and a compound carries its elements' errors in proportion.", "The states at the Fermi level are averaged over about 0.1 eV.", "A label such as Mo1 counts that element's sites, in the structure's order.", "The formation energy is relative to ω-Ti (lower in r²SCAN than its usual form), bcc Mo and grey Sn.", "Our list of phases has no other structure of this formula, so none was compared.", "r²SCAN puts grey tin, the reference for Sn, about 0.1 eV per atom too far below white tin, the metal (against the real difference in Mehl et al., arXiv:2010.07168). So a metal's formation energy can be about 0.1 eV too high for each Sn atom, as our fit to measured intermetallics also finds, with a wide scatter. That changes its energy above the hull only where elemental Sn is a competing phase."], "values": {"formation_energy_eV_per_atom": -0.183, "energy_above_hull_meV_per_atom": 7, "cohesive_energy_eV_per_atom": 4.98, "band_gap_eV": 0.0, "states_at_fermi_level_per_eV_per_atom": 0.4, "unenhanced_sommerfeld_coefficient_mJ_per_K2_per_mol_of_atoms": 0.94, "density_g_per_cm3": 8.91, "volume_Å3_per_atom": 16.69, "magnetic_order": "none", "formation_energy_with_spin_orbit_eV_per_atom": -0.182, "band_gap_with_spin_orbit_eV": 0.0, "states_at_fermi_level_with_spin_orbit_per_eV_per_atom": 0.4, "dimensions_of_bonding": 3, "is_polar": true, "nearest_neighbours_Å": {"Ti–Mo": 2.54, "Mo–Mo": 2.57, "Ti–Sn": 2.83}, "neighbours": {"Ti": "8 Mo (2 at 2.54 to 2.56 and 6 at 3.07 to 3.21 Å), 4 Sn (2 at 2.83 and 2 at 2.85 Å) and 2 Ti at 3.17 Å", "Mo1": "6 Mo (2 at 2.57, 2 at 3.07 and 2 at 3.14 Å), 4 Sn (2 at 2.85 and 2 at 2.86 Å) and 4 Ti (2 at 3.07 and 2 at 3.21 Å)", "Mo2": "4 Ti (1 at 2.54, 1 at 2.56 and 2 at 3.14 Å), 4 Sn (1 at 2.86, 2 at 2.88 and 1 at 2.89 Å) and 6 Mo (2 at 3.07, 2 at 3.13 and 2 at 3.14 Å)", "Sn": "4 Ti (2 at 2.83 and 2 at 2.85 Å) and 8 Mo at 2.85 to 2.89 Å [icosahedron]"}, "lowest_mixture_of_other_formulas": [{"formula": "TiMo15", "space_group": "Cmmm", "share_of_atoms": 0.491, "formation_energy_eV_per_atom": -0.049, "structure_is_by_analogy": true}, {"formula": "Ti2Sn3", "space_group": "Cmce", "share_of_atoms": 0.351, "formation_energy_eV_per_atom": -0.303, "structure_is_from": "the Materials Project"}, {"formula": "Ti2MoSn", "space_group": "Cmcm", "share_of_atoms": 0.158, "formation_energy_eV_per_atom": -0.372, "structure_is_by_analogy": true}], "energy_above_that_mixture_meV_per_atom": 7}, "structure": {"cell": {"a": 5.145, "b": 7.184, "c": 7.228}, "sites": [["Ti", "4b", 0.25, 0.1293, 0], ["Mo", "4a", 0, 0, 0.3865], ["Mo", "4b", 0.25, 0.3754, 0.2518], ["Sn", "4b", 0.25, 0.2578, 0.6294]], "relaxed_in": "r²SCAN", "before_relaxation": {"source": "a guess, made by putting other elements into another crystal's structure, and relaxing or resizing it with learned potentials", "space_group": "Ama2", "cell": {"a": 5.114, "b": 7.226, "c": 7.224}, "sites": [["Ti", "4b", 0.25, 0.1294, 0], ["Mo", "4a", 0, 0, 0.3852], ["Mo", "4b", 0.25, 0.3784, 0.252], ["Sn", "4b", 0.25, 0.2568, 0.6287]]}}, "notes_on_the_results": {"notes": ["The relaxed crystal is itself among the listed phases, one built by analogy with a form of TiNb₂Sn.", "No lower state came from starting with parallel or opposed spins."]}, "run_times": {"relaxation_and_ground_state": ["The learned potential PET-MAD, first guess at the structure, which DFT may not use (8 atoms): 12 s on 4 vCPUs (AMD EPYC).", "r²SCAN single point, 8 runs (8 atoms): from 12 s (250 k-points, light settings) to 29 s (640 k-points) on 4 vCPUs (AMD EPYC), summing to 2.8 min.", "r²SCAN single point, 4 runs (16 atoms, 128 k-points, spin-polarised, light settings): 16 to 21 s each on 16 vCPUs (AMD EPYC), summing to 74 s.", "r²SCAN relaxation (8 atoms, 250 k-points, 6 steps): 12 s on 16 vCPUs (AMD EPYC).", "r²SCAN single point with band energies (8 atoms, 320 k-points, bands at 272 k-points): 12 s on 16 vCPUs (AMD EPYC).", "r²SCAN single point with density of states (8 atoms, 128 k-points, 1,024-point k-mesh for the density of states): 23 s on 4 vCPUs (AMD EPYC).", "r²SCAN+SOC single point with density of states (8 atoms, 128 k-points, 1,024-point k-mesh for the density of states): 32 s on 16 vCPUs (AMD EPYC).", "Together these used 48 vCPU-minutes."]}}